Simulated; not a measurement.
{"film": "amorphous In–Ga–Zn oxide (In:Ga:Zn = 1:3:6)", "defect": "an oxygen vacancy", "method": "Plane-wave PAW DFT in VASP 6.6.1, with the potentials In_d, Ga_d_GW, Zn, O and H, at 450 eV, in a periodic amorphous cell of about 72 metal atoms, made self-consistent at the one k-point (¼, ¼, ¼). Each run begins with a rough one in PBEsol, which in a charged cell gives a BRMIX warning, as it starts from neutral atoms. Every run is a single point at a structure that r²SCAN relaxed in our DFT code, in a cell that a learned potential had quenched. A defect's structure is a minimum from a search about one site. It needn't be the lowest there, nor its charge the stable one. The cell has one defect for about 100 O, and a uniform background cancels any charge. Its O are matched to the perfect film's by the least movement, which also names any vacant site, and a distance from the defect is from the nearest of that site and its H. The O K edge is the absorption of X-rays by one O's 1s electron, in the dipole approximation, as the mean of three polarisations. The cell is made self-consistent, without spin, with a whole 1s electron or half of one taken from that O and from the cell, in the meta-GGA r²SCAN or LAK. With that density held, the empty levels are found at four special k-points. A line's energy is its level, plus the cost in total energy of the whole hole in the same functional, plus one constant for each method, which puts crystalline ZnO's highest peak at 537.6 eV, the median of seven published spectra, which span 1.1 eV. Lines are Gaussians, 1 eV wide at half height, and there are no vibrations or excitations of a second electron. Everything is for 528 to 548 eV. The edge is where the cross-section first reaches 0.25 Mb, the mean energy is weighted by it, and a peak is a maximum that stands out by 3% of the highest. An initial-state shift is the depth of r²SCAN's 1s level with no hole, less the mean in the perfect cell. For that, the levels of the half of the atoms that lie furthest from the defect are aligned with the perfect cell's. The O is the hydroxyl's, or at a vacancy the one within 4 Å whose level the vacancy changes most, up or down. It's compared with the O at the same site of the perfect film. A film's spectrum would be the mean over all its O. The initial-state shifts aren't corrected for the charged defect's periodic images or background. In, Ga and Zn count as bonded to O within 2.65, 2.35 and 2.5 Å, and to H within 2.45, 2.2 and 2.25, and H to O within 1.3.", "film's_making": "The film is modelled by 8 cubic, periodic and stoichiometric cells of 154 atoms, with no surface and no hydrogen of their own. A learned potential cooled each from a melt, at 10 K/ps from 1,900 to 700 K, at no pressure. r²SCAN relaxed the cells to zero pressure, though a cube keeps a shear stress of about 1 GPa, and aged them: it put a vacancy (neutral, and +2) or a proton at each O, or a hydride beside each metal atom, relaxed, undid that and relaxed again, and kept any form that was over 0.04 eV lower with no O–O or metal–metal bond. A wider search can still find lower ones. A sputtered or ALD film isn't made so, and its structure may differ.", "known_errors": "At three sites in r²SCAN with a whole hole, a 3×3×3 mesh in place of the four k-points changed the cross-section by 1% on average, and moved the edge and peaks by at most 0.1 eV, though a faint peak can come or go. No larger cell was tried, and no second code has repeated a spectrum.", "lab_check": "Six measured peaks of crystalline β-Ga₂O₃, In₂O₃ and Mg(OH)₂ were compared with our nearest ones. On the scale that we had fixed beforehand, from the highest peaks of ZnO and MgO, r²SCAN's with a whole hole were 1.0 eV off on average, or 30% of the peaks' spacing, which misses our bar of 15%. That matched different peaks of MgO, so after seeing the spectra we set the scale here on ZnO alone. On it the miss is 0.5 eV (15%) with a whole hole in either functional, which is no fresh test. Half a hole does as well on the oxides, but gives no separate first peak in the hydroxide. The heights weren't checked, and we found no measured spectrum of a film like these or of a defect.", "series": "O K edges: oxygen vacancies in amorphous In–Ga–Zn oxide (In:Ga:Zn = 1:3:6)", "cell": {"name": "cell 1, site 139", "atoms_with_no_defect": "In7 Ga21 Zn42 O84", "side_Å": 12.53, "film's_density_g/cm³": 5.44}, "charge": "+2", "metals_about_the_vacant_site_in_the_perfect_film": "InGaZn", "atoms_within_4_Å_of_the_defect_or_described_below,_by_their_numbers_in_this_cell,_xyz_in_Å": "the vacant site: 0.00 0.00 0.00; O 125: -1.79 0.61 -0.88; Ga 9: 2.00 1.06 0.00; O 87: 0.93 1.53 -1.44; Zn 51: -0.74 -2.33 0.01; In 2: -2.12 0.30 1.21; O 142: 1.68 1.05 1.80; Ga 16: -0.82 2.15 -1.37; O 145: 0.71 -2.36 1.14; O 121: -2.40 -1.81 0.88; O 95: 3.11 -0.32 -0.42; O 104: -1.11 -0.35 2.94; Zn 37: 0.07 1.24 2.91; O 81: -1.47 2.29 1.94; Zn 66: 0.38 -1.75 2.94; O 106: -0.16 -1.34 -3.37; O 132: -0.52 3.74 -0.46; Zn 61: -3.29 -0.05 -2.07; O 83: -1.63 -3.34 -1.34", "O": "atom 87", "is": "the most changed O within 4 Å", "neighbours_(and_how_many_O_each_metal_has)": "Ga at 1.86 Å (4 O), Ga at 1.86 Å (4 O), Zn at 2.06 Å (4 O)", "from_the_defect_Å": 2.3, "in_the_perfect_film": "Ga at 1.86 Å (4 O), Zn at 1.95 Å (4 O), In at 2.15 Å (5 O)", "moved_from_there_Å": 1.75, "initial-state_shift_in_r²SCAN_eV": 0.04, "of_which_the_change_from_the_perfect_film_eV": 0.71, "absorption_in_the_perfect_film": {"cross-section_in_Mb_at_every_0.5_eV_from_528_eV": {"r²SCAN, whole hole": "0.00 0.00 0.00 0.00 0.01 0.04 0.11 0.21 0.37 0.55 0.77 0.90 0.85 0.74 0.72 0.72 0.69 0.76 0.86 0.85 0.78 0.75 0.67 0.60 0.57 0.50 0.42 0.39 0.36 0.35 0.39 0.48 0.51 0.45 0.40 0.36 0.36 0.37 0.36 0.36 0.34", "r²SCAN, half a hole": "0.00 0.00 0.00 0.01 0.03 0.07 0.16 0.27 0.37 0.51 0.68 0.80 0.79 0.78 0.81 0.76 0.75 0.90 1.02 0.98 0.92 0.90 0.87 0.86 0.81 0.67 0.56 0.51 0.45 0.43 0.50 0.57 0.58 0.55 0.48 0.43 0.44 0.44 0.45 0.42 0.37", "LAK, whole hole": "0.00 0.00 0.00 0.00 0.02 0.06 0.13 0.24 0.43 0.61 0.78 0.84 0.78 0.69 0.70 0.71 0.69 0.76 0.83 0.79 0.73 0.71 0.63 0.57 0.56 0.50 0.42 0.38 0.36 0.34 0.39 0.49 0.50 0.44 0.38 0.35 0.36 0.36 0.35 0.35 0.32"}, "peaks_in_eV_(and_Mb)": {"r²SCAN, whole hole": "533.6 (0.90), 537.2 (0.88), 543.8 (0.51)", "r²SCAN, half a hole": "533.6 (0.81), 534.9 (0.81), 537.1 (1.02), 543.7 (0.58)", "LAK, whole hole": "533.4 (0.85), 535.3 (0.72), 537.0 (0.84), 543.7 (0.51)"}, "edge_eV": {"r²SCAN, whole hole": 531.62, "r²SCAN, half a hole": 531.42, "LAK, whole hole": 531.52}, "mean_energy_eV": {"r²SCAN, whole hole": 538.6, "r²SCAN, half a hole": 538.89, "LAK, whole hole": 538.54}}, "absorption_with_the_defect": {"cross-section_in_Mb_at_every_0.5_eV_from_528_eV": {"r²SCAN, whole hole": "0.00 0.00 0.00 0.00 0.00 0.01 0.03 0.09 0.27 0.53 0.66 0.82 0.95 0.93 0.89 0.81 0.75 0.75 0.79 0.78 0.76 0.72 0.65 0.59 0.52 0.46 0.49 0.53 0.56 0.56 0.52 0.46 0.42 0.42 0.38 0.33 0.31 0.33 0.37 0.39 0.38", "r²SCAN, half a hole": "0.00 0.00 0.00 0.00 0.00 0.02 0.05 0.13 0.27 0.40 0.56 0.75 0.87 0.94 0.95 0.90 0.90 0.94 0.89 0.80 0.80 0.85 0.86 0.82 0.71 0.64 0.65 0.69 0.69 0.68 0.62 0.57 0.56 0.52 0.44 0.39 0.39 0.42 0.45 0.44 0.42", "LAK, whole hole": "0.00 0.00 0.00 0.00 0.00 0.01 0.04 0.13 0.36 0.58 0.65 0.81 0.90 0.87 0.85 0.76 0.72 0.72 0.74 0.74 0.74 0.69 0.63 0.59 0.50 0.45 0.50 0.53 0.53 0.52 0.48 0.43 0.41 0.41 0.37 0.32 0.31 0.33 0.37 0.38 0.37"}, "peaks_in_eV_(and_Mb)": {"r²SCAN, whole hole": "534.1 (0.95), 537.1 (0.79), 542.2 (0.56)", "r²SCAN, half a hole": "534.8 (0.96), 536.5 (0.94), 538.9 (0.86), 541.7 (0.70), 547.0 (0.45)", "LAK, whole hole": "534.0 (0.90), 542.0 (0.53)"}, "edge_eV": {"r²SCAN, whole hole": 531.97, "r²SCAN, half a hole": 531.93, "LAK, whole hole": 531.8}, "mean_energy_eV": {"r²SCAN, whole hole": 538.75, "r²SCAN, half a hole": 539.12, "LAK, whole hole": 538.69}}, "change_from_the_perfect_film_eV": {"edge": {"r²SCAN, whole hole": 0.35, "r²SCAN, half a hole": 0.51, "LAK, whole hole": 0.28}, "mean energy": {"r²SCAN, whole hole": 0.15, "r²SCAN, half a hole": 0.23, "LAK, whole hole": 0.15}}, "run_times": ["r²SCAN ground state, with core levels and field gradients, in VASP, 2 runs (153 to 154 atoms): 414 to 478 s each on 16 vCPUs (Intel Xeon).", "r²SCAN single point with a core hole, and its absorption at that density, in VASP, 2 runs (153 to 154 atoms): 2,032 to 2,262 s each on 16 vCPUs (AMD EPYC).", "r²SCAN single point with half a core hole, and its absorption at that density, in VASP, 2 runs (153 to 154 atoms): 1,905 to 2,015 s each on 16 vCPUs (AMD EPYC, Intel Xeon).", "LAK single point with a core hole, and its absorption at that density, in VASP, 2 runs (153 to 154 atoms): 1,313 to 2,191 s each on 16 vCPUs (AMD EPYC, Intel Xeon).", "LAK ground state, with core levels and field gradients, in VASP, 2 runs (153 to 154 atoms): 433 to 978 s each on 16 vCPUs (AMD EPYC, Intel Xeon)."]}